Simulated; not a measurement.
{"formula": "C17H10ClF4N3", "space_group": "P-1", "property": "Bader charges", "method": {"name": "r²SCAN+rVV10, with Bader's analysis of the density", "program": "our DFT code", "known_error": "In our tests on over 100 crystals, our DFT code's and VASP's mean charges of an element differed by 0.01 e in the median, and by about 0.3 e at most, in perchlorates, where our DFT code's match a calculation with all the electrons."}, "notes": ["Sites are numbered by element in the order of the structure's list, and are given only where an element's atoms differ by 0.05 e or more.", "A Bader charge is not an oxidation state: in a salt it's usually smaller, and in an alloy it also counts how the atoms share the space.", "Our own script averages the atoms' charges, and gives any maximum of the density on a bond between two like atoms of a non-metal or metalloid to those atoms.", "The remaining notes are on the crystal's structure and ground state.", "In a crystal of molecules, the gap in r²SCAN+rVV10 was typically 35 to 45% narrower than by G₀W₀ in our tests."], "structure": {"cell": {"a": 6.679, "b": 8.97, "c": 13.25, "alpha": 70.45, "beta": 79.75, "gamma": 75.9}, "sites": [["C", "2i", 0.004, 0.2172, 0.4674], ["C", "2i", 0.0385, 0.7567, 0.3548], ["C", "2i", 0.0723, 0.7607, 0.8357], ["C", "2i", 0.0724, 0.9267, 0.8099], ["C", "2i", 0.1019, 0.9506, 0.1654], ["C", "2i", 0.1025, 0.8063, 0.4306], ["C", "2i", 0.1316, 0.3186, 0.6096], ["C", "2i", 0.1471, 0.7856, 0.2441], ["C", "2i", 0.2146, 0.9719, 0.0686], ["C", "2i", 0.212, 0.6421, 0.1996], ["C", "2i", 0.2277, 0.3348, 0.506], ["C", "2i", 0.2556, 0.6879, 0.0787], ["C", "2i", 0.3705, 0.8298, 0.052], ["C", "2i", 0.3733, 0.6927, 0.2394], ["C", "2i", 0.4066, 0.7093, 0.7657], ["C", "2i", 0.4113, 0.8719, 0.7371], ["C", "2i", 0.4862, 0.2315, 0.8564], ["H", "2i", 0.1162, 0.7203, 0.0377], ["H", "2i", 0.1489, 0.5354, 0.2439], ["H", "2i", 0.1885, 0.0845, 0.0041], ["H", "2i", 0.3599, 0.5869, 0.0559], ["H", "2i", 0.3554, 0.3249, 0.8714], ["H", "2i", 0.4334, 0.6257, 0.3158], ["H", "2i", 0.4262, 0.1353, 0.8458], ["H", "2i", 0.4544, 0.8561, 0.9717], ["H", "2i", 0.4497, 0.0831, 0.3037], ["H", "2i", 0.4598, 0.3776, 0.2522], ["N", "2i", 0.166, 0.2859, 0.436], ["N", "2i", 0.2348, 0.6546, 0.8153], ["N", "2i", 0.2467, 0.9783, 0.7592], ["Cl", "2i", 0.1505, 0.3167, 0.1052], ["F", "2i", 0.058, 0.8343, 0.6031], ["F", "2i", 0.2069, 0.3713, 0.675], ["F", "2i", 0.2645, 0.8797, 0.4051], ["F", "2i", 0.395, 0.4022, 0.4744]], "relaxed_in": "r²SCAN+rVV10", "starting_structure": "a measured one from the Crystallography Open Database"}, "values": {"mean_charges_e": {"C": 0.37, "H": 0.06, "N": -1.29, "Cl": -0.23, "F": -0.68}, "charges_of_unlike_sites_e": {"C1": 1.26, "C2": 0.11, "C3": 0.74, "C4": 0.61, "C5": -0.02, "C6": 0.6, "C7": 0.63, "C8": -0.01, "C9": -0.03, "C10": -0.05, "C11": 1.25, "C12": 0.03, "C13": 0.03, "C14": -0.05, "C15": 0.55, "C16": 0.57, "C17": 0.01, "H1": 0.02, "H2": 0.08, "H3": 0.07, "H4": 0.02, "H5": 0.05, "H6": 0.08, "H7": 0.03, "H8": 0.03, "H9": 0.1, "H10": 0.1, "N1": -1.33, "N2": -1.27, "N3": -1.26}, "mean_basin_volumes_Å3": {"C": 8.4, "H": 6.4, "N": 16.5, "Cl": 29.8, "F": 15.7}}, "ground_state": {"method": "r²SCAN+rVV10", "program": "our DFT code", "energy_above_hull_meV_per_atom": 376, "magnetic_order": "none"}, "notes_on_the_results": {"notes": ["The basins leave out 3% of the cell, where the density is under 0.001 electrons per bohr³."]}, "run_times": {"this_property": ["Our DFT code, r²SCAN+rVV10 single point with Bader charges (70 atoms, 64 k-points): 65 s on 16 vCPUs (Intel Xeon)."]}}